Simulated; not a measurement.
{"fragment": "dmap", "formula": "C5H12NO", "covered_by": "O*, 20 in the cell, or 10.9 a nm²", "abbreviations": {"dmap": "1-dimethylamino-2-propoxide, C5H12NO"}, "face": "θ-CuAl₂(001)", "about": "Part of a network of reactions for the thermal atomic layer deposition of CuAl2 on itself. The slab was cut from the crystal at rev-vdW-DF2's lattice (a = 6.044, c = 4.870 Å), and is 7.1 Å thick, with its lowest 55% of atoms held and Al outermost. In rev-vdW-DF2 it had the lowest surface energy of 29 endings of 9 low-index faces that aren't polar, each in its smallest cell, at chemical potentials midway between those of the film's equilibria with its two neighbouring solids. In rev-vdW-DF2's tests of this slab with Cl, CO and an adatom, a finer k-mesh than the energies' moved an energy of adsorption by up to 0.07 eV (5.8%), a wider cell (where the site was the same) by 0.02 eV (1.8%), and more held layers by 0.10 eV (8.0%), where the percentages are of those energies' mean size. The film is taken to be this form of the crystal, though it may grow in another, or be amorphous.", "method": "Plane-wave PAW DFT in our DFT code. rev-vdW-DF2 made the structures and vibrations, from starts that learned potentials proposed, and r²SCAN+rVV10, optB88-vdW and RPBE are single points on those structures. optB88-vdW is close kin to rev-vdW-DF2, so their agreement shows little. RPBE has no dispersion, so it binds large fragments too weakly, to the slab and to each other. A star marks what is adsorbed. Energies are electronic, with no zero-point energy unless they say so. PET-MAD ran with D3 dispersion. The slab is Al80Cu30, with its lowest 60 atoms held, in a cell of 1.83 nm² by 25 Å, with a dipole correction. Its k-mesh is 2×2 shifted for structures and 3×3 for energies, which are extrapolated from a Gaussian smearing of 0.2 eV. Each energy had a search for lower electronic states. rev-vdW-DF2's also tested for a magnet, and the other methods have spin only where it found one. In a bond or a structure the slab's atoms are marked (s) and the layer's (l), and z is from the slab's highest atom under the layer alone. Atoms count as bonded within 1.22 times the sum of their covalent radii plus 0.1 Å, and hollows of different stacking aren't told apart. Wavenumbers are with the slab held still, so by the reduced mass the stretch of a bond to one of its atoms is too low, by up to about half where that atom is much the lighter. The layer is held still too, so the stretch of a heavy atom's bond to one of its light atoms can be several times too low. The layer's copies are spectators, and whatever the equation names is added to them. Every structure has that same count, which stay whole on the slab but are arranged anew, and its energy is taken against the layer alone, as its own search arranged it, which needn't be the lowest way. What is added can squeeze the spectators into the rest of a small cell, which can cost more than on a wide face at this coverage. Only a metal atom that is added, bare or in a complex, may bond to spectators, and not if one of its ligands is their like. Any other bond to one counts as another species, and so as another step. Whether such a layer would form, or last at a process's temperature, isn't tested here.", "the_layer_alone_in_rev-vdW-DF2": {"copies_by_their_bonds": {"O to 3 Al": 16, "O to 2 Al and 1 Cu": 3, "O to 4 Al": 1}, "copies_under_a_slab_atom": 1, "it_rebuilds_the_face": "It moves atoms of the slab by up to about 1.0 Å."}, "known_errors": ["Against 9 binding energies of H, O and small molecules on Ru, Rh and Ir, derived from measurements, the mean absolute error was 0.33 eV (29% of the mean size) in rev-vdW-DF2, 0.49 (43%) in r²SCAN+rVV10, 0.33 (29%) in optB88-vdW and 0.29 (25%) in RPBE. In rev-vdW-DF2, all of them were too strong. RPBE's error is mostly that of NH₃ and two alkanes, which it binds too weakly or not at all. In rev-vdW-DF2, 7 differences between them of over 0.2 eV (0.61 on average) were 25% off, and 100% had the right sign. So rev-vdW-DF2 missed our pass mark (0.2 eV and 25%, with differences under 50% off and 85% right in sign). Trends between faces are barely tested. No measured case had a halogen, a precursor or a large ligand, or was on Mo or a compound.", "That check is of clean faces. Among spectators only two values were checked, water's binding among O on Ru and CO's barrier to burning among O on Rh (with 0.44 of a layer, against the measured 0.5), and the mean absolute error was 0.18 eV (20% of the mean size) in rev-vdW-DF2, 0.33 (37%) in r²SCAN+rVV10, 0.18 (21%) in optB88-vdW and 0.27 (30%) in RPBE. These are too few for a pass.", "A lower arrangement may exist. A fragment that is no step's reactant has seldom had such a start.", "Of 161 random states and tops on covered faces, a search twice as long from another seed found one lower by over 0.1 eV for 29 (18%), by 1.12 eV at most, and only a higher one for 25. It found one for 1 of the 2 that had none.", "In 14 random cases with no spin in the narrower cells, VASP's r²SCAN+rVV10 gave the saddles' heights over their two ends within 0.008 eV of this program's on average (1.0% of their mean size), and 0.04 eV at worst."], "search": "The learned potential PET-MAD relaxed 122 starts, and then 96 changes to the lowest. Some were set aside, as one of the slab's atoms left its site (19 starts); two spectators came within bonding distance (5 starts); it broke up (1 start). Another learned potential relaxed the lowest again. DFT relaxed 3 of the proposed structures.", "reaction": "5 CH4(g) + H2O(g) + NH3(g) → dmap* + 6.5 H2(g)", "its_energy_eV": {"covered": {"r²SCAN+rVV10": 1.94, "optB88-vdW": 1.12, "RPBE": 4.31, "signs": "agree"}, "clean": {"rev-vdW-DF2": 2.07, "r²SCAN+rVV10": 2.34, "optB88-vdW": 1.87, "RPBE": 4.5}}, "rise_from_the_clean_face_eV": {"r²SCAN+rVV10": -0.4, "optB88-vdW": -0.75, "RPBE": -0.19, "signs": "agree"}, "in_rev-vdW-DF2": {"bonded": "O to 2 Al; N to 1 Al", "bonded_on_the_clean_face": "O to 2 Al; N to 1 Al", "bonds_to_the_slab_Å": {"O7–Al(s)": [1.89, 1.93], "N11–Al(s)": [2.18]}, "own_bonds_Å": {"C1–C5": 1.52, "C5–O7": 1.46, "C5–C8": 1.52, "C8–N11": 1.49, "N11–C12": 1.49, "N11–C16": 1.49}, "bader_charge_e": -0.9, "bader_charges_e": {"C1": 0.02, "C5": 0.44, "O7": -1.43, "C8": 0.29, "N11": -1.07, "C12": 0.25, "C16": 0.28}, "work_function_eV": {"the_layer_alone": 4.24, "with_it": 3.35}, "wavenumbers_cm-1": "90 97 108 175 180 190 216 240 273 289 308 334 388 411 452 498 522 590 818 823 905 914 983 997 1043 1074 1086 1121 1171 1175 1221 1281 1304 1355 1365 1374 1390 1412 1428 1438 1441 1445 1449 1460 1480 2908 2913 2928 2944 2950 2993 2999 3007 3019 3033 3044 3052", "to_the_nearest_spectators_Å": ["H14–O(l) 2.19", "H4–O(l) 2.61", "N11–O(l) 2.76"], "structure_Å": "C1 0.00 0.00 3.06; H2 -1.02 -0.20 2.72; H3 -0.02 0.12 4.15; H4 0.62 -0.87 2.81; C5 0.54 1.26 2.41; H6 -0.10 2.12 2.68; O7 0.50 1.17 0.96; C8 1.97 1.53 2.85; H9 2.60 0.67 2.58; H10 2.00 1.63 3.95; N11 2.59 2.74 2.25; C12 1.92 3.96 2.77; H13 1.87 3.92 3.87; H14 0.90 4.04 2.35; H15 2.50 4.84 2.47; C16 4.01 2.77 2.70; H17 4.53 1.87 2.35; H18 4.50 3.66 2.30; H19 4.05 2.80 3.80; Al(s) 1.53 0.00 -0.18; Al(s) -0.58 2.43 0.05; Al(s) 2.71 2.71 0.07; O(l) -0.83 3.88 1.02; O(l) 1.49 -1.68 0.49; O(l) 3.47 4.40 0.22"}, "notes": ["Some of the clean face's values are from a cell of another width."], "doubts": ["Some of these results are doubtful; see the notes after them."], "notes_on_the_results": {"doubts": ["dmap*, with the layer, moves an atom of the slab by about 1.23 Å, so it doesn't simply lie on the face as that was cut."]}, "run_times": ["a search for a fragment's layers with the learned potential PET-MAD (145 atoms): 3,817 s on 16 vCPUs (AMD EPYC).", "anneals by molecular dynamics, and relaxations with a learned potential, and not DFT (130 atoms): 143 s on one shared H100.", "relaxations with a learned potential, and not DFT, 2 runs (130 to 149 atoms): 1 to 2 s each on one shared H100.", "rev-vdW-DF2 relaxation of a slab in our DFT code, 8 runs (130 to 149 atoms): 97 to 1,036 s each on 16 vCPUs (AMD EPYC, Intel Xeon).", "rev-vdW-DF2 single point on a slab in our DFT code, with a search for lower electronic states, 4 runs (130 to 149 atoms): 48 to 740 s each on 16 vCPUs (AMD EPYC, Intel Xeon).", "a search for a fragment's poses with the learned potential PET-MAD (129 atoms): 1,363 s on 16 vCPUs (Intel Xeon).", "a search for a fragment's poses among spectators with the learned potential PET-MAD (149 atoms): 1,536 s on 16 vCPUs (Intel Xeon).", "r²SCAN+rVV10 single point on a slab in our DFT code, with a search for lower electronic states, 2 runs (130 to 149 atoms): 498 to 581 s each on 16 vCPUs (Intel Xeon).", "optB88-vdW single point on a slab in our DFT code, with a search for lower electronic states, 2 runs (130 to 149 atoms): 88 to 195 s each on 16 vCPUs (AMD EPYC, Intel Xeon).", "RPBE single point on a slab in our DFT code, with a search for lower electronic states, 2 runs (130 to 149 atoms): 74 to 110 s each on 16 vCPUs (AMD EPYC, Intel Xeon).", "rev-vdW-DF2 force constants of an adsorbate by finite differences in our DFT code, 4 runs (149 atoms): 729 to 2,677 s each on 16 vCPUs (AMD EPYC, Intel Xeon)."]}